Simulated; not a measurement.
{"material": "amorphous Si₆₁Al₂₉Ti₁₀ oxide", "family": "silicate, aluminate and oxynitride glasses", "design": {"Al": 29, "Mg": 0, "Sr": 0, "La": 0, "Y": 0, "Sc": 0, "Ta": 0, "Ti": 10, "nitrogen": 0}, "nominal_atomic_percent": {"Si": 21.37, "Al": 10.16, "Ti": 3.5, "O": 64.97}, "method": "A learned potential (a NEP fitted to r²SCAN) cooled 16 melts of about 399 atoms from 3770 K at 7 K/ps in LAMMPS. Anions were kept from pairing in the melts, and any percentage of N in the name is of the anions. The densities and neighbours are the potential's, at 300 K, over the 16 that stayed amorphous. The mean coordination counts the anions around a cation, which lie within 2.4 Å of Al, 2.1 Å of Si and 2.55 Å of Ti. The neighbours are counted in the same way. The rest are means over small cells, which the potential quenched faster. r²SCAN in the DFT code relaxed the atoms without spin, in a cell whose volume the potential had set, and HSE06 was run on the result. A gap lies between a cell's highest filled and lowest empty levels at Γ, so tail and defect states count. The formation energy is from the elements' crystals and O₂ and N₂ molecules, with no correction. The quench is many orders of magnitude faster than any real melt's, and the glass has no hydrogen or pores, so a deposited film may be denser or lighter. This composition may crystallise or unmix when it is really melted.", "check_against_measurements": {"summary": "This method's density was compared with 56 measurements on bulk silicate, aluminate and oxynitride glasses, of which 23 were new after the potential's last refit. It was 4% low on average and 11% low at worst, in the only glass with Ta, and a change between two glasses was off by 3.7% (root mean square). Only one glass had Ti, and every one with nitrogen also had Mg, Sr, Sc, Y or La. The number density is the same quantity over the known mean mass, so it has the same errors. No deposited film was compared, and nor was any gap, formation energy or coordination number.", "properties": {"density": {"bar": "met", "least_change_taken_as_resolved": "8%"}, "number density": {"bar": "met", "least_change_taken_as_resolved": "8%"}}}, "density_g_per_cm3": {"mean": 2.395, "standard_error": 0.013}, "atoms_per_nm3": {"mean": 69.298, "standard_error": 0.369}, "mean_coordination": {"mean": 4.123, "standard_error": 0.007}, "formation_energy_ev_per_atom": {"mean": -2.969, "standard_error": 0.004}, "r2scan_gap_ev": {"mean": 3.41, "standard_error": 0.209}, "hse06_gap_ev": {"mean": 4.807, "standard_error": 0.204}, "each_glass_density_g_per_cm3": [2.424, 2.408, 2.349, 2.242, 2.417, 2.409, 2.427, 2.411, 2.48, 2.38, 2.399, 2.408, 2.406, 2.342, 2.41, 2.41], "neighbours": {"Al": {"O": {"number": 4.213, "distance_angstrom": 1.803}}, "Si": {"O": {"number": 4.001, "distance_angstrom": 1.628}}, "Ti": {"O": {"number": 4.603, "distance_angstrom": 1.912}}}, "small_cells": {"asked": 6, "relaxed": 6, "with_hse06": 6, "whose_relaxation_ended_early": 0, "with_crystalline_order": 0}, "run_times": ["a learned potential's quench at 7 K/ps in LAMMPS, 4 melts to a run, 4 runs (397 to 402 atoms): 4,614 to 5,121 s each on 4 vCPUs (AMD EPYC).", "a learned potential's quench of 6 small cells in LAMMPS (80 atoms): 282 s on 4 vCPUs (AMD EPYC).", "r²SCAN relaxation, 6 runs (77 to 80 atoms): 25 to 66 s each on 16 vCPUs (AMD EPYC, Intel Xeon).", "r²SCAN single point, 6 runs (77 to 80 atoms): 8 to 13 s each on 16 vCPUs (AMD EPYC).", "HSE06 single point, 6 runs (77 to 80 atoms): 17 to 24 s each on 16 vCPUs (AMD EPYC, Intel Xeon)."]}